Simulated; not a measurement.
{"reaction": "SiH3(OPh) → SiH3 + OPh", "what": "Loss of OPh from (phenoxy)silane as a radical, in the gas", "ligands": {"OPh": "phenoxo"}, "about": "Each species is calculated as one uncharged molecule in vacuum, in its lowest form found, whatever its form in a real solid, liquid or vapour. Molecules are chosen to fill series, and some have never been made.", "series": ["Loss of X from SiH3X as a radical, in the gas", "Loss of OPh from Si(OPh)Z3 as a radical, in the gas"], "method": {"program": "The DFT code, in Gaussian basis sets, with all electrons and scalar relativity (X2C).", "structures": "Shapes, conformers and spins were searched with the learned potential OrbMol-v2. The lowest few of each spin were then relaxed in PBE0-D3(BJ), which also gave the harmonic vibrations. That used x2c-TZVPPall on C and H, and the energies' basis on other atoms.", "energies": "Single points on those structures, each with a search for lower electronic states, in x2c-TZVPPall (quadruple zeta from K on) with added diffuse functions, and with no counterpoise correction. Open shells are unrestricted, and so is a singlet where that lowers it. Each species has the spin that is lowest in ωB97M-V, which is the main method. ωB97M(2) is a double hybrid.", "CCSD(T)": "On restricted Hartree–Fock orbitals, in x2c-TZVPPall, plus MP2's change on going to x2c-QZVPPall with added diffuse functions. Hf to Hg instead have cc-pwCVTZ-PP and cc-pwCVQZ-PP, with core potentials. The valence is correlated, with any shells just under it, and the rest is frozen. It isn't extrapolated to a complete basis.", "thermal_terms": "An ideal gas at 1 bar, of rigid rotors with PBE0-D3(BJ)'s unscaled harmonic vibrations. The entropy of modes under about 100 cm⁻¹ is damped by Grimme's formula. Only one conformer counts, so entropies and free energies of floppy molecules are rough. All the methods share these terms, and the spin–orbit shift.", "charges_and_bond_orders": "Intrinsic charges and spin populations come from the DFT code's own form of intrinsic atomic orbitals, and bond orders are Wiberg–Mayer indices in similar orbitals.", "spin_orbit_coupling": "Only degenerate radicals' first-order lowering is counted, from their PBE0 orbitals, or for a free atom from the DFT code's built-in PBE atom."}, "check_against_measurements": "This reaction counts as unchecked, as the check had too few cases like it. On 36 measured main-group bond enthalpies (nearly all to H, halogens or alkyls, and none of them to Ga or In), ωB97M-V is off by a mean of 10 kJ/mol (3.1%), and passes the marks that were set beforehand.", "check_of_the_search": "Of 139 random reactions that were searched again, with 2.5 times the effort and other random starts, 0 of 263 species and 2 of 32 saddles came out over 4 kJ/mol lower. The largest fall in a barrier was 41 kJ/mol (13%). The reaction enthalpies moved by a mean of 0.1 kJ/mol (0.04%). That leaves out 1 whose repeat hadn't ended.", "products_less_reactants": {"enthalpy_at_298_K_kJ_per_mol": {"ωB97M-V": 390.0, "PBE0-D3(BJ)": 366.2, "r²SCAN-D4": 356.4, "ωB97M(2)": 391.9, "CCSD(T)": 387.2}, "agreement": "The 5 values agree on its sign. They span 36 kJ/mol, or 9% of ωB97M-V's.", "its_parts_kJ_per_mol": {"ωB97M-V electronic energy": 405.8, "spin–orbit shift": 0.0, "PBE0-D3(BJ) zero-point energy": -19.8, "heating to 298 K": 3.9}, "PBE0-D3(BJ)_entropy_at_298_K_J_per_mol_K": 165, "ωB97M-V_Gibbs_energy_at_1_bar_kJ_per_mol": {"298 K": 341, "500 K": 306, "700 K": 272}, "D3(BJ)_dispersion's_part_of_PBE0's_value_kJ_per_mol": 8.5}, "the_broken_bond_in_PBE0-D3(BJ)": {"ligand": "OPh", "distances_Å": {"Si–O": 1.654}, "bond_order": 0.76, "relaxed_force_constant_N_per_m": 436, "ligand's_intrinsic_charge_e": -0.47, "ligand's_Bader_charge_e": -0.83, "electronic_energy_to_part_the_unrelaxed_fragments_kJ_per_mol": 410, "their_relaxation_afterwards_kJ_per_mol": {"the rest": 0, "the ligand": -29}}, "ceilings_on_the_rate": {"method": "A rough ceiling, as no path was searched: the equilibrium constant, times the rate at which the two products would rejoin if every collision of hard spheres 5 Å across did so, and at most kT/h. A barrier to rejoining, a change of spin or the need to line up makes the real rate lower, perhaps by powers of ten. It's the forward rate alone, in the high-pressure limit, so a small molecule at a reactor's pressure can be far slower, and a surface far faster. The rates aren't checked against measurements, and an error of 10 kJ/mol changes one 8-fold at 300 °C. The methods share their entropies, whose error can be tenfold too, and isn't in the spread.", "200 °C": {"log10_of_the_rate_per_s": {"ωB97M-V": -24.4, "PBE0-D3(BJ)": -21.8, "r²SCAN-D4": -20.7, "ωB97M(2)": -24.6, "CCSD(T)": -24.1}, "spread_across_methods_in_powers_of_ten": 3.9, "in_ωB97M-V": {"set_by": "the products' parting", "ΔH_kJ_per_mol": 390, "log10_of_the_prefactor_of_exp(−ΔH/RT)_per_s": 18.6}}, "300 °C": {"log10_of_the_rate_per_s": {"ωB97M-V": -16.9, "PBE0-D3(BJ)": -14.7, "r²SCAN-D4": -13.8, "ωB97M(2)": -17.1, "CCSD(T)": -16.7}, "spread_across_methods_in_powers_of_ten": 3.2, "in_ωB97M-V": {"set_by": "the products' parting", "ΔH_kJ_per_mol": 389, "log10_of_the_prefactor_of_exp(−ΔH/RT)_per_s": 18.6}}, "400 °C": {"log10_of_the_rate_per_s": {"ωB97M-V": -11.6, "PBE0-D3(BJ)": -9.8, "r²SCAN-D4": -9.0, "ωB97M(2)": -11.8, "CCSD(T)": -11.4}, "spread_across_methods_in_powers_of_ten": 2.8, "in_ωB97M-V": {"set_by": "the products' parting", "ΔH_kJ_per_mol": 388, "log10_of_the_prefactor_of_exp(−ΔH/RT)_per_s": 18.5}}}, "species": [{"species": "SiH3(OPh)", "name": "(phenoxy)silane", "formula": "C6H8OSi", "spin": "singlet", "starts_relaxed": {"by the learned potential": 24, "by DFT, until clearly higher": 2}, "in_PBE0-D3(BJ)": {"bonds_to_the_centre": [{"ligand": "H", "count": 3, "distances_Å": {"Si–H": 1.485}, "bond_order": 0.92, "relaxed_force_constant_N_per_m": 282, "ligand's_intrinsic_charge_e": -0.15}, {"ligand": "OPh", "count": 1, "distances_Å": {"Si–O": 1.654}, "bond_order": 0.76, "relaxed_force_constant_N_per_m": 436, "ligand's_intrinsic_charge_e": -0.47}], "angles_degrees": {"H–Si–H": [109, 111], "H–Si–O": [105, 111]}, "centre's_charge_e": {"intrinsic": 0.89, "Bader": 2.86}, "dipole_moment_D": 0.59, "highest_filled_level_eV": -6.73, "orbital_gap_eV": 6.35, "zero_point_energy_kJ_per_mol": 316.4, "entropy_at_298_K_J_per_mol_K": 362, "strongest_harmonic_infrared_bands_[cm⁻¹,km/mol]": [[948, 172], [960, 452], [1310, 288], [1541, 152], [2220, 187]], "atoms_Å": "Si 0.000 0.000 0.000; H -0.620 0.576 1.221; H -0.835 0.272 -1.188; H 0.175 -1.462 0.195; C 2.597 0.147 1.714; C 3.756 0.216 2.474; C 4.869 0.892 2.001; C 4.816 1.503 0.756; C 3.666 1.441 -0.011; C 2.552 0.761 0.467; O 1.449 0.729 -0.323; H 1.732 -0.385 2.094; H 3.782 -0.266 3.444; H 5.771 0.942 2.598; H 5.680 2.034 0.375; H 3.609 1.913 -0.984"}}, {"species": "SiH3", "name": "silyl radical", "formula": "H3Si", "spin": "doublet", "⟨S²⟩_in_ωB97M-V": 0.751, "starts_relaxed": {"by the learned potential": 16, "by DFT, until clearly higher": 3}, "in_PBE0-D3(BJ)": {"bonds_to_the_centre": [{"ligand": "H", "count": 3, "distances_Å": {"Si–H": 1.485}, "bond_order": 0.98, "relaxed_force_constant_N_per_m": 282, "ligand's_intrinsic_charge_e": -0.1}], "angles_degrees": {"H–Si–H": [111]}, "centre's_charge_e": {"intrinsic": 0.3, "Bader": 2.0}, "centre's_intrinsic_spin_population": 1.01, "dipole_moment_D": 0.01, "highest_filled_level_eV": -6.4, "orbital_gap_eV": 3.84, "zero_point_energy_kJ_per_mol": 55.4, "entropy_at_298_K_J_per_mol_K": 217, "strongest_harmonic_infrared_bands_[cm⁻¹,km/mol]": [[746, 54], [925, 114], [2195, 7], [2235, 209]], "atoms_Å": "Si 0.000 0.000 0.000; H 1.078 -0.775 -0.666; H 0.330 1.447 0.047; H -0.283 -0.531 1.358"}}, {"species": "OPh", "name": "phenoxyl radical", "formula": "C6H5O", "smiles": "[O]c1ccccc1", "spin": "doublet", "⟨S²⟩_in_ωB97M-V": 0.799}], "run_times": ["search over shapes, conformers and spins, with the learned potential OrbMol-v2, 3 runs (4 to 16 atoms): 11 to 31 s each on 4 vCPUs (AMD EPYC).", "PBE0-D3(BJ) relaxations and vibrations, in the DFT code (16 atoms): 159 s on 8 vCPUs (AMD EPYC).", "single points in four functionals, with PBE0's charges and bond orders, in the DFT code (16 atoms): 64 s on 8 vCPUs (AMD EPYC).", "PBE0-D3(BJ) relaxations and vibrations, in the DFT code, 2 runs (4 to 12 atoms): 10 to 124 s each on 4 vCPUs (AMD EPYC).", "single points in four functionals, with PBE0's charges and bond orders, in the DFT code, 2 runs (4 to 12 atoms): 11 to 112 s each on 4 vCPUs (AMD EPYC).", "CCSD(T) in a triple-zeta basis, and MP2 in a quadruple-zeta one, in the DFT code, 2 runs (12 to 16 atoms): 202 to 214 s each on 16 vCPUs (AMD EPYC).", "CCSD(T) in a triple-zeta basis, and MP2 in a quadruple-zeta one, in the DFT code (4 atoms): 4 s on 4 vCPUs (AMD EPYC).", "PBE0-D3(BJ) single points of the two unrelaxed fragments, in the DFT code (12 atoms): 11 s on 4 vCPUs (AMD EPYC)."]}